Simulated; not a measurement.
{"formula": "SrPt2As2", "space_group": "P4/nmm", "property": "Bader charges", "method": {"name": "r²SCAN, with Bader's analysis of the density", "program": "our DFT code", "known_error": "In our tests on over 100 crystals, our DFT code's and VASP's mean charges of an element differed by 0.01 e in the median, and by about 0.3 e at most, in perchlorates, where our DFT code's match a calculation with all the electrons."}, "notes": ["Sites are numbered by element in the order of the structure's list, and are given only where an element's atoms differ by 0.05 e or more.", "A Bader charge is not an oxidation state: in a salt it's usually smaller, and in an alloy it also counts how the atoms share the space.", "Our own script averages the atoms' charges, and gives any maximum of the density on a bond between two like atoms of a non-metal or metalloid to those atoms.", "Electrons between the atoms, as in an electride, count as an atom's unless the density has a maximum there.", "The values leave out spin–orbit coupling.", "The remaining notes are on the crystal's structure and ground state.", "A real form can lie above another if it is made at high pressure or temperature. DFT can also misrank two forms, as r²SCAN puts rutile above anatase, and hcp Co above bcc."], "caution": "The crystal's structure or ground state is in some doubt; see the notes after the results.", "structure": {"origin_choice": 2, "cell": {"a": 4.509, "c": 9.853}, "sites": [["Sr", "2c", 0.25, 0.25, 0.2517], ["Pt", "2a", 0.75, 0.25, 0], ["Pt", "2c", 0.25, 0.25, 0.6174], ["As", "2b", 0.75, 0.25, 0.5], ["As", "2c", 0.25, 0.25, 0.8723]], "relaxed_in": "r²SCAN", "starting_structure": "a calculated one from the Materials Project"}, "values": {"mean_charges_e": {"Sr": 1.45, "Pt": -0.69, "As": -0.04}, "charges_of_unlike_sites_e": {"Pt1": -0.6, "Pt2": -0.77}, "mean_basin_volumes_Å3": {"Sr": 17.7, "Pt": 22.7, "As": 18.6}}, "ground_state": {"method": "r²SCAN", "program": "our DFT code", "energy_above_hull_meV_per_atom": 81, "magnetic_order": "none"}, "notes_on_the_results": {"notes": ["The remaining notes are on the crystal's structure and ground state.", "Another structure of this formula, one from the Materials Project in space group P2_1/c, lies 15 meV per atom below the crystal."]}, "run_times": {"this_property": ["Our DFT code, r²SCAN single point with Bader charges (10 atoms, 432 k-points): 24 s on 4 vCPUs (AMD EPYC)."]}}